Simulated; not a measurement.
{"film": "amorphous In–Ga–Zn oxide (In:Ga:Zn = 3:1:1)", "defect": "one added Cl", "series": "Added Cl atoms in amorphous In–Ga–Zn oxide (In:Ga:Zn = 3:1:1), from site to site", "method": "Plane-wave PAW DFT in our DFT code, at the one k-point (¼, ¼, ¼) and at the film's own fixed lattice. r²SCAN found the structures, with the middle of a smooth cutoff at 330 eV in the searches and then at 540 eV. HSE06, DD-PBE0 and HISS are single points at those structures, at 510 eV. DD-PBE0 has 1/ε∞ = 0.26 of exact exchange, by the film's calculated ε∞, and HISS is a double range-separated hybrid. An even number of electrons was relaxed without spin, and then tested for a lower magnetic state in r²SCAN, but not in the hybrids. \"HSE06, relaxed\" is no single point, but has each structure converged again in HSE06. At each charge DFT relaxed starting structures about the site. Where a first round of those gave a form of the wanted sort, with an even number of electrons, a learned potential proposed more. The lowest form of that sort was taken, which needn't be the lowest in the cell. Where hops were searched, it then settled, step by step, into any lower minimum that it reaches with its charge kept, either over less than 0.2 eV or, if that minimum is no hop away, by a way no higher than its lowest hop. The film wasn't annealed about it. Only the ion Cl⁻ was searched, between the film's atoms or in the place of an O that it pushes out. The first starts lay within about 3.5 Å of the chosen O, and were followed wherever they relaxed to. A formation energy has the Fermi level at the same method's conduction edge, counts Cl from ½Cl₂ at rest, and has Kumagai and Oba's correction for a charge's images. The edges are from a 2×2×2 mesh through Γ. Electrons that spread over more than a quarter of the atoms are the band's, and give no value. Atoms' charges and spins, lengths and harmonic wavenumbers are r²SCAN's, the last with all but the defect's own atoms held. A free energy adds the ideal gases, those atoms' modes and an O₂'s spin states, less the chosen O's three modes for each O of the film that those atoms include or replace, and no other change in the film's vibrations or edges. To see whether the glass itself had relaxed, each of r²SCAN's forms was undone and relaxed, which can miss a gain. A form one hop away wasn't, and may include one. It's the end of a hop that was recorded, and others may end lower. In, Ga and Zn count as bonded to O, F or N within 2.65, 2.35 and 2.5 Å, and to Cl within 0.35 more. Two anions are bonded within 2.1 Å, or 2.3 with Cl. A metal's count of O leaves out an added O₂. Its bond to O is broken or made if it passes that length by 0.15 Å on both sides. Coordinates are in Å from the middle of the defect's anions, or from the O that has most of a lone hole, as are a form's distances to the chosen site and to other forms. The film's change leaves out any atom that is added or taken out, with its bonds.", "film's_making": "The film is modelled by 8 cubic, periodic and stoichiometric cells of 168 atoms, with no surface and no hydrogen of their own. A learned potential cooled each from a melt, at 10 K/ps from 1,900 to 700 K, at no pressure. r²SCAN relaxed the cells to zero pressure, though a cube keeps a shear stress of about 1 GPa, and aged them: it put a vacancy (neutral, and +2) or a proton at each O, or a hydride beside each metal atom, relaxed, undid that and relaxed again, and kept any form that was over 0.04 eV lower with no O–O or metal–metal bond. A wider search can still find lower ones. A sputtered or ALD film isn't made so, and its structure may differ.", "known_errors": "At 30 sites of ten such defects in three compositions, r²SCAN's search was repeated with up to twice the starts and other random shakes. Of their 55 forms, 51 kept their energy within 0.05 eV. The other four differed by 0.3 to 0.5 eV (20 to 35% of r²SCAN's mean gap), two each way, so a search can miss a lower form. In cells four times as large, relaxed again in r²SCAN at the lower cutoff and with no new search, 55 formation energies moved by 0.13 eV, and 39 levels by 0.12 (root mean squares; both about 9% of that gap). Those of charged added O, of two holes and of two trapped electrons moved by up to 0.5. At the same structures, 16 r²SCAN levels differed in VASP by 0.04 eV, and 47 formation energies by 0.08 (root mean squares; 3 and 6% of that gap).", "lab_check": "No energy or level of this defect in an amorphous film was compared with a measurement, so those and their trends with composition are unchecked. In crystals, the enthalpies of making ZnCl₂, GaCl₃ and InCl₃ from their metals' oxides and Cl₂, with O₂ given off, were compared with measured ones, at 298 K and with r²SCAN's harmonic modes. HSE06's were 0.06 eV off for each Cl (a root mean square; 25% of these small enthalpies), within our bar of 0.2 eV, r²SCAN's 28%, DD-PBE0's 24% and HISS's 9%. HSE06's changes between metals were off by 12% of the measured changes, within our bar of 50%. None has dispersion, which would lower these open crystals, so errors may cancel there. HSE06's gap of amorphous InGaZnO₄ is 21% under measured ones, and DD-PBE0's and HISS's are 8 to 9% over.", "cell": {"atoms": "In42 Ga14 Zn14 O98", "side_Å": 13.07, "film's_density_g/cm³": 6.27}, "site": "cell 5, site 107, an O that was chosen at random, apart from its cell's others", "cell's_gap_eV": {"r²SCAN": 1.24, "HSE06": 2.33, "DD-PBE0": 3.11, "HISS": 3.23, "HSE06, relaxed": 2.39}, "calculated_static_permittivity_in_the_correction": 13.9, "charges": [{"charge": "−1", "starting_structures": "45", "it_is": "a chloride ion", "its_anions": [{"atom": "Cl", "its_metals_(and_how_many_O_each_has)": "Zn at 2.36 Å (3 O), In at 2.60 Å (5 O), In at 2.62 Å (5 O)", "Bader_charge_e": -0.65}], "from_the_chosen_site_Å": 3.79, "film's_change": {"furthest_move": "O by 2.44 Å", "move_over_0.5_Å": "3 O, 1 Ga and 1 Zn", "bonds_broken": "1 In–O, 1 Ga–O and 1 Zn–O", "bonds_made": "1 Ga–O and 1 Zn–O"}, "atoms_within_3.5_Å_xyz": "Cl 0.00 0.00 0.00; Zn 1.22 -1.51 1.34; In -2.08 -1.21 -1.01; In -1.71 1.70 1.03; O -2.79 0.71 -0.49; O 2.26 -1.84 -0.27; Zn 1.37 2.65 -0.10; Zn 2.51 -0.22 -1.61; O -0.73 -2.94 -0.86; O 2.29 1.61 -1.46; O -0.66 1.47 2.87; O -0.26 3.29 0.77; O 1.93 -0.49 2.82", "its_own_atoms'_wavenumbers_cm⁻¹": [274, 197, 147], "formation_energy_eV": {"r²SCAN": -1.03, "HSE06": -0.85, "DD-PBE0": -1.22, "HISS": -1.39, "HSE06, relaxed": -0.89}, "of_which_the_images'_correction_in_r²SCAN_eV": 0.06, "to_add_for_a_free_energy_eV": {"against": "1 bar of Cl₂", "100 °C": 0.35}}], "notes": ["At charge −1, the film doesn't go back once the defect is undone, but in r²SCAN stays 0.06 eV over where it began."], "note_on_the_runs": "A run of rough relaxations has up to four, with the time of all and the steps of the longest.", "run_times": ["rough r²SCAN relaxations of a search, in our DFT code, 13 runs (168 to 169 atoms): 59 to 1,332 s each on 4 vCPUs (AMD EPYC).", "relaxations with a learned potential, and not DFT (169 atoms): 10 s on one shared H100.", "r²SCAN relaxation and single point, in our DFT code, 3 runs (168 to 169 atoms): 195 to 273 s each on 8 vCPUs (AMD EPYC).", "single points in HSE06, DD-PBE0, HISS, with the search for lower states, in our DFT code (169 atoms): 48 s on one H100.", "HSE06 relaxation and single point, in our DFT code (169 atoms): 27 s on one H100.", "r²SCAN force constants by finite differences, in our DFT code, 2 runs (168 to 169 atoms): 210 to 237 s each on 8 vCPUs (AMD EPYC).", "the molecule Cl₂ in each method, with its modes, in our DFT code (2 atoms): 277 s on 8 vCPUs (Intel Xeon).", "rough r²SCAN relaxations of a search, in our DFT code (168 atoms): 42 s on 8 vCPUs (AMD EPYC).", "single points in HSE06, DD-PBE0, HISS, with the search for lower states, in our DFT code (168 atoms): 41 s on one H200.", "HSE06 relaxation and single point, in our DFT code (168 atoms): 20 s on one H200.", "single points in r²SCAN, HSE06, DD-PBE0, HISS, with the search for lower states, in our DFT code (168 atoms): 120 s on one H200.", "single points in HSE06, with the search for lower states, in our DFT code (168 atoms): 38 s on one H200."]}